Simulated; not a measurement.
{"formula": "Rb2CaThTe4", "space_group": "P2/m", "property": "band gap", "method": {"name": "HSE06, without phonons or spin–orbit coupling, but for the values that name the coupling", "program": "dft", "known_error": "In our tests on 150 semiconductors to which it gave 1 to 4 eV, HSE06 missed the measured gap by 0.3 eV on average, and was up to about 1 eV too narrow in ionic ones."}, "notes": ["The change that spin–orbit coupling makes to the gap is from HSE06 made self-consistent with it.", "In our tests on 16 gaps under 4 eV, HSE06 with the coupling was 0.2 eV narrower than measured on average, and it can be 1 eV narrower in an ionic crystal."], "values": {"band_gap_eV": 1.97, "gap_type": "direct", "valence_top_at": "Γ", "conduction_bottom_at": "Γ", "least_direct_gap_eV": 1.97, "band_gap_with_spin_orbit_eV": 1.72, "least_direct_gap_with_spin_orbit_eV": 1.72}, "structure": {"cell": {"a": 7.947, "b": 4.639, "c": 8.827, "beta": 107.58}, "sites": [["Rb", "1a", 0, 0, 0], ["Rb", "1e", 0.5, 0.5, 0], ["Ca", "1f", 0, 0.5, 0.5], ["Th", "1g", 0.5, 0, 0.5], ["Te", "2m", 0.2425, 0, 0.7045], ["Te", "2n", 0.2695, 0.5, 0.2932]], "relaxed_in": "r²SCAN+rVV10", "starting_structure": "a calculated one from the Alexandria database"}, "ground_state": {"method": "r²SCAN+rVV10", "program": "dft", "energy_above_hull_meV_per_atom": 0, "band_gap_eV": 1.69, "band_gap_with_spin_orbit_eV": 1.47, "magnetic_order": "none"}, "run_times": {"this_property": ["HSE06 single point with band energies (8 atoms, 45 k-points, bands at 6 k-points): 13 s on 16 vCPUs (AMD EPYC).", "HSE06 single point (8 atoms, 12 k-points): 13 s on 16 vCPUs (Intel Xeon).", "HSE06+SOC single point (8 atoms, 12 k-points): 1.8 min on 16 vCPUs (Intel Xeon).", "Together these used 35 vCPU-minutes."]}}